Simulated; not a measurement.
{"formula": "Mg4TeSe2S", "space_group": "P-4m2", "property": "surface energy and band edges", "of": {"face": "(0 0 1)", "terminations": ["half a plane of Mg, with Se at 1.46 Å, Mg at 2.90 Å and S at 4.17 Å beneath it as cut", "half a plane of Mg, with Te at 1.73 Å beneath it as cut"]}, "method": {"name": "r²SCAN+rVV10 on a slab", "program": "dft"}, "notes": ["The cut leaves half of one plane on each side, and a face that ends in a whole plane can have very different values.", "The cut breaks 5.5 Mg–Se (2.58 Å) and 5.5 Mg–Te (2.74 Å) bonds per nm², for the two new faces together.", "The slab's two sides differ, so its energy and stress are their means, and any pair of numbers is in the order of the terminations.", "The slab is bare and stoichiometric. A learned potential (PET-OMat) chose its cut.", "The values leave out spin–orbit coupling.", "The remaining notes are on the crystal's structure and ground state.", "The gap in r²SCAN+rVV10 is typically 20 to 30% too narrow, by our tests."], "caution": "Some of these results are doubtful; see the notes after them.", "structure": {"cell": {"a": 4.259, "c": 11.794}, "sites": [["Mg", "2g", 0, 0.5, 0.1467], ["Mg", "2g", 0, 0.5, 0.6077], ["Te", "1a", 0, 0, 0], ["Se", "2f", 0.5, 0.5, 0.2702], ["S", "1d", 0, 0, 0.5]], "relaxed_in": "r²SCAN+rVV10", "starting_structure": "a calculated one, made by putting other elements into a structure from the Materials Project or the Crystallography Open Database and relaxing it with the learned potential PET-OMat", "slab": {"atoms": 32, "thickness_A": 23.6, "surface_cell": {"a": 6.02, "b": 6.02, "gamma": 90.0}}}, "values": {"mean_surface_energy_J_per_m2": null, "ionisation_energy_eV": null, "electron_affinity_eV": null}, "ground_state": {"method": "r²SCAN+rVV10", "program": "dft", "energy_above_hull_meV_per_atom": 48, "magnetic_order": "none"}, "notes_on_the_results": {"notes": ["As cut, the slab has an electric field inside, from a polar cut or from charge that passes between its sides, and it wasn't relaxed. Another termination of this face needn't have one. Such a field tilts a slab's levels, and makes its energy depend on its thickness. So its figures are unreliable, and none is given as a value."], "on_the_method": {"known_error": "None applies, since it gives no value."}}, "run_times": {"this_property": ["The learned potential PET-OMat, first guess at the structure, which DFT may not use (8 atoms): 12 s on 4 vCPUs (AMD EPYC).", "The learned potential PET-OMat, screening and relaxations of candidate slabs, 3 runs (at most 128 atoms): from 41 s (1 face) to 9.2 min (14 faces) on 16 vCPUs (AMD EPYC), summing to 11 min.", "r²SCAN+rVV10 relaxation in a fixed cell, 4 runs (cell with vacuum): from 20 s (32 atoms, 9 k-points, 4 steps) to 45 s (64 atoms, 3 k-points, 5 steps) on 16 vCPUs (AMD EPYC), summing to 2.0 min.", "r²SCAN+rVV10 relaxation in a fixed cell, 2 runs (cell with vacuum): 27 s (16 atoms, 9 k-points, 5 steps) and 1.7 min (24 atoms, 8 k-points, 4 steps) on 4 vCPUs.", "r²SCAN+rVV10 single point, 8 runs: from 12 s (32 atoms, 16 k-points, cell with vacuum) to 50 s (32 atoms, 81 k-points, cell with vacuum) on 16 vCPUs (AMD EPYC), summing to 3.7 min.", "r²SCAN+rVV10 single point, 8 runs: from 10 s (8 atoms, 60 k-points) to 38 s (24 atoms, 10 k-points, cell with vacuum) on 4 vCPUs (AMD EPYC), summing to 2.5 min.", "r²SCAN+rVV10 single point with band energies, 3 runs (cell with vacuum): from 22 s (32 atoms, 16 k-points, bands at 10 k-points) to 92 s (64 atoms, 8 k-points, bands at 14 k-points) on 16 vCPUs (AMD EPYC), summing to 2.7 min.", "r²SCAN+rVV10 single point with band energies, 2 runs (8 atoms, bands at 1 k-point): 6 s (36 k-points) and 8 s (50 k-points) on 4 vCPUs (AMD EPYC).", "HSE06 single point with band energies (8 atoms, 50 k-points, bands at 3 k-points): 11 s on 16 vCPUs (AMD EPYC).", "HSE06 single point, 3 runs (cell with vacuum): from 13 s (16 atoms, 4 k-points) to 53 s (24 atoms, 6 k-points) on 16 vCPUs (AMD EPYC), summing to 1.8 min.", "Together these used 5.9 vCPU-hours.", "These runs were for 4 cuts of its faces together."]}}